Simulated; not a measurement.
{"formula": "Np3HfZr2N6", "space_group": "C2/m", "property": "relaxed structure and formation energy", "method": {"name": "r²SCAN", "program": "dft", "known_error": "On compounds of Pa to Cm in our tests, with or without rVV10, it missed over 50 measured formation enthalpies by 0.07 to 0.08 eV per atom and 147 volumes by 2.2% on average."}, "notes": ["A learned potential took the relaxation's first steps, and DFT finished it. No distortion of lower symmetry was looked for, except any that an order of spins or orbitals brings, so the crystal may be unstable against one.", "The values with spin–orbit coupling rest on a further run, with no atom moved and the spins started along c. All the others leave it out. With Pa to Cm we haven't tested the coupling's effect on the formation energy against measurement, and it can differ much between functionals and between programs.", "The hull is built from a list of measured and predicted phases of these elements, in the same method. Most of those were relaxed by a learned potential and then loosely by DFT, which in a few left the potential's cell as it was.", "In our tests the cohesive energies of 22 transition metals missed by 0.4 eV per atom on average, and a compound carries its elements' errors in proportion.", "In our tests the cohesive energies of Th to Cm missed by up to 1 eV per atom.", "The states at the Fermi level are averaged over about 0.1 eV.", "A label such as Np1 counts that element's sites, in the structure's order.", "Our list of phases has no other structure of this formula, so none was compared.", "A partly filled 5f shell has several states in r²SCAN, and a calculation can end in one that is up to 0.1 eV per atom above the lowest, with another gap and another ranking of the magnetic orders. In our tests, r²SCAN's volumes for metals with moments on uranium, plutonium or americium ran from 6% too small to 15% too large.", "The moments on neptunium are the spins alone, without the orbital moment, which opposes the spin and is usually as large or larger. The real moments on neptunium, and their order, may be quite different, and in many such metals they vanish.", "Neptunium has no stable isotope, so this crystal is radioactive.", "DFT can miss strong correlation in the 5f bands of neptunium, so the real states at the Fermi level may be quite different.", "r²SCAN can give a metal moments that are too large, or that the real one lacks, and can choose the wrong order."], "values": {"formation_energy_eV_per_atom": -1.798, "energy_above_hull_meV_per_atom": 0, "cohesive_energy_eV_per_atom": 6.76, "band_gap_eV": 0.0, "states_at_fermi_level_per_eV_per_atom": 0.43, "unenhanced_sommerfeld_coefficient_mJ_per_K2_per_mol_of_atoms": 1.01, "density_g_per_cm3": 11.97, "volume_Å3_per_atom": 13.37, "magnetic_order": "antiferromagnetic", "kind_of_order_is_decided_in_this_method": true, "net_moment_μB_per_formula_unit": 0.0, "formation_energy_with_spin_orbit_eV_per_atom": -1.791, "band_gap_with_spin_orbit_eV": 0.0, "states_at_fermi_level_with_spin_orbit_per_eV_per_atom": 0.43, "dimensions_of_bonding": 3, "is_polar": false, "nearest_neighbours_Å": {"Hf–N": 2.26, "Zr–N": 2.3, "Np–N": 2.45}, "neighbours": {"Np1": "6 N (4 at 2.45 and 2 at 2.49 Å), 6 Np (2 at 3.32 and 4 at 3.33 Å), 4 Zr at 3.38 Å and 2 Hf at 3.39 Å [NpN₆ octahedron, angles 84 to 96°]", "Np2": "6 N (2 at 2.45, 2 at 2.46 and 2 at 2.48 Å), 6 Np (3 at 3.32, 2 at 3.33 and 1 at 3.35 Å), 4 Zr (2 at 3.38 and 2 at 3.39 Å) and 2 Hf at 3.39 Å [NpN₆ octahedron, angles 84 to 96°]", "Hf": "6 N at 2.26 Å, 6 Zr at 3.33 Å and 6 Np at 3.39 Å [HfN₆ octahedron]", "Zr": "6 N (4 at 2.30 and 2 at 2.31 Å), 3 Zr (1 at 3.32 and 2 at 3.33 Å), 3 Hf at 3.33 Å and 6 Np (4 at 3.38 and 2 at 3.39 Å) [ZrN₆ octahedron, angles 85 to 94°]", "N1": "1 Hf at 2.26 Å, 2 Zr at 2.31 Å and 3 Np (2 at 2.46 and 1 at 2.49 Å)", "N2": "1 Hf at 2.26 Å, 2 Zr at 2.30 Å and 3 Np (2 at 2.45 and 1 at 2.48 Å)"}, "lowest_mixture_of_other_formulas": [{"formula": "NpZrN2", "space_group": "R-3m", "share_of_atoms": 0.667, "formation_energy_eV_per_atom": -1.798, "structure_is_by_analogy": true}, {"formula": "NpHfN2", "space_group": "R-3m", "share_of_atoms": 0.333, "formation_energy_eV_per_atom": -1.797, "structure_is_by_analogy": true}], "energy_above_that_mixture_meV_per_atom": 0}, "structure": {"cell": {"a": 5.764, "b": 9.986, "c": 5.895, "beta": 109}, "sites": [["Np", "2a", 0, 0, 0], ["Np", "4g", 0, 0.3321, 0], ["Hf", "2d", 0, 0.5, 0.5], ["Zr", "4h", 0, 0.1665, 0.5], ["N", "4i", 0.2473, 0, 0.7244], ["N", "8j", 0.2381, 0.3361, 0.7232]], "relaxed_in": "r²SCAN", "before_relaxation": {"source": "a calculated one from the Alexandria database", "space_group": "C2/m", "cell": {"a": 5.744, "b": 9.944, "c": 5.86, "beta": 109.06}, "sites": [["Np", "2a", 0, 0, 0], ["Np", "4g", 0, 0.3316, 0], ["Hf", "2d", 0, 0.5, 0.5], ["Zr", "4h", 0, 0.1665, 0.5], ["N", "4i", 0.252, 0, 0.7352], ["N", "8j", 0.2405, 0.3368, 0.7325]]}}, "notes_on_the_results": {"notes": ["Through its 6 N, each Np shares edges with 6 Np, 2 Hf and 4 Zr, and corners with 2 Hf and 4 Zr. Through its 6 N, Hf shares edges with 6 Np and 6 Zr, and corners with 6 Np. Through its 6 N, Zr shares edges with 6 Np, 3 Hf and 3 Zr, and corners with 6 Np.", "The formation energy is relative to α-Np, hcp Hf, ω-Zr (lower in r²SCAN than its usual form) and N₂ molecules."]}, "run_times": {"relaxation_and_ground_state": ["The learned potential PET-OMat, first guess at the structure, which DFT may not use (12 atoms): 13 s on 4 vCPUs (AMD EPYC).", "r²SCAN single point, 2 runs (12 atoms): 32 s (6×6×6 k-mesh, light settings) and 1.9 min (63 k-points, spin-polarised) on 4 vCPUs (AMD EPYC).", "r²SCAN single point, 19 runs (spin-polarised): from 16 s (12 atoms, 216 k-points, light settings) to 4.7 min (12 atoms, 576 k-points) on 16 vCPUs (AMD EPYC), summing to 19 min.", "r²SCAN relaxation, 2 runs (spin-polarised): 2.8 min (12 atoms, 256 k-points, 8 steps) and 4.7 min (24 atoms, 147 k-points, 7 steps) on 16 vCPUs (AMD EPYC).", "r²SCAN single point with band energies (24 atoms, 324 k-points, bands at 223 k-points, spin-polarised): 3.2 min on 16 vCPUs (AMD EPYC).", "r²SCAN single point with density of states (24 atoms, 75 k-points, 600-point k-mesh for the density of states, spin-polarised): 93 s on 16 vCPUs (AMD EPYC).", "r²SCAN+SOC single point with density of states (24 atoms, 75 k-points, 600-point k-mesh for the density of states): 14 min on 16 vCPUs (AMD EPYC).", "Together these used 12 vCPU-hours."]}}